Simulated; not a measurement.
{"formula": "ZrS2Br2", "space_group": "P-1", "property": "effective masses", "method": {"name": "r²SCAN+rVV10 without spin–orbit coupling or phonons, as the bare bands' conductivity masses, averaged over each edge's carriers at 300 K", "program": "The DFT code and BoltzTraP2 26.3.1"}, "notes": ["A carrier's mass is the harmonic mean over directions.", "The distance to the next band is the least at one k-point, among the states within 0.1 eV of the edge.", "Coordinates of k are in the reciprocal axes of the conventional cell.", "The remaining notes are on the crystal's structure and ground state.", "The gap in r²SCAN+rVV10 is typically 20 to 30% too narrow, by our tests."], "caution": "Some of these results are doubtful; see the notes after them.", "structure": {"cell": {"a": 6.745, "b": 6.908, "c": 7.214, "alpha": 66.9, "beta": 68, "gamma": 60.88}, "sites": [["Zr", "2i", 0.139, 0.2185, 0.0018], ["S", "2i", 0.0591, 0.585, 0.692], ["S", "2i", 0.2375, 0.4656, 0.1198], ["Br", "2i", 0.182, 0.9836, 0.7539], ["Br", "2i", 0.4084, 0.8406, 0.2458]], "relaxed_in": "r²SCAN+rVV10", "starting_structure": "a calculated one from the Open Quantum Materials Database"}, "values": {"electron_mass_mₑ": 3.9, "electron_masses_by_direction_mₑ": {"at 9° from c": 1.9, "at 10° from [1−10]": 4.6, "at 11° from [11−1]": 26}, "electron_mass_within_layers_mₑ": 5.5, "electron_density_of_states_mass_mₑ": 6.4, "effective_density_of_conduction_states_at_300_K_per_cm3": 4.1e+20, "conduction_bottom_at": "near k = (0.22, 0.17, −0.03)", "distance_to_the_next_conduction_band_eV": 0.86, "hole_mass_mₑ": 2.0, "hole_masses_by_direction_mₑ": {"at 21° from [01−1]": 1.1, "at 16° from a": 2.1, "at 9° from [1−1−1]": 12}, "hole_mass_within_layers_mₑ": 2.4, "hole_density_of_states_mass_mₑ": 3.7, "effective_density_of_valence_states_at_300_K_per_cm3": 1.8e+20, "valence_top_at": "near k = (0.42, 0.2, −0.28)", "distance_to_the_next_valence_band_eV": 0.46}, "ground_state": {"method": "r²SCAN+rVV10", "program": "dft", "energy_above_hull_meV_per_atom": 0, "magnetic_order": "none"}, "notes_on_the_results": {"on_the_method": {"known_error": "We have no test on bands as narrow as its electrons', whose masses depend strongly on the functional, and whose real carriers often hop as small polarons, while in our tests the holes' masses of nine semiconductors were 13% off HSE06's."}}, "run_times": {"this_property": ["r²SCAN+rVV10 single point with band energies, 5 runs (10 atoms, 48 k-points): from 6 s (bands at 273 k-points) to 21 s (bands at 320 k-points) on 16 vCPUs, summing to 66 s.", "r²SCAN+rVV10 single point with band energies (10 atoms, 48 k-points, bands at 2 k-points): 14 s on 4 vCPUs (Intel Xeon).", "BoltzTraP2, band interpolation and Boltzmann transport (10 atoms, 2 bands, 599 irreducible k-points): 8 s on 4 vCPUs (AMD EPYC).", "Together these used 19 vCPU-minutes."]}}